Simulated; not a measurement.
{"formula": "Cs4Rb3NaBr8", "space_group": "R-3m", "property": "Bader charges", "method": {"name": "r²SCAN+rVV10, with Bader's analysis of the density", "program": "our DFT code", "known_error": "In our tests on over 100 crystals, our DFT code's and VASP's mean charges of an element differed by 0.01 e in the median, and by about 0.3 e at most, in perchlorates, where our DFT code's match a calculation with all the electrons."}, "notes": ["A Bader charge is not an oxidation state: in a salt it's usually smaller, and in an alloy it also counts how the atoms share the space.", "Our own script averages the atoms' charges, and gives any maximum of the density on a bond between two like atoms of a non-metal or metalloid to those atoms.", "The remaining notes are on the crystal's structure and ground state.", "The gap of a halide in r²SCAN+rVV10 is typically 25 to 35% too narrow, by our tests."], "structure": {"cell": {"a": 9.747, "c": 24.264}, "sites": [["Cs", "3a", 0, 0, 0], ["Cs", "9e", 0.5, 0, 0], ["Rb", "9d", 0.5, 0, 0.5], ["Na", "3b", 0, 0, 0.5], ["Br", "6c", 0, 0, 0.2444], ["Br", "18h", 0.158, 0.842, 0.5739]], "relaxed_in": "r²SCAN+rVV10", "starting_structure": "a calculated one from the Alexandria database"}, "values": {"mean_charges_e": {"Cs": 0.83, "Rb": 0.83, "Na": 0.9, "Br": -0.84}, "mean_basin_volumes_Å3": {"Cs": 40.4, "Rb": 29.2, "Na": 11.7, "Br": 48.5}}, "ground_state": {"method": "r²SCAN+rVV10", "program": "our DFT code", "energy_above_hull_meV_per_atom": 48, "magnetic_order": "none"}, "notes_on_the_results": {"notes": ["The basins leave out 2% of the cell, where the density is under 0.001 electrons per bohr³."]}, "run_times": {"this_property": ["Our DFT code, r²SCAN+rVV10 single point with Bader charges (16 atoms, 4×4×4 k-mesh): 33 s on 4 vCPUs (Intel Xeon)."]}}